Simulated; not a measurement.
{"formula": "KLiCu2Se2", "space_group": "P-3m1", "property": "relaxed structure and formation energy", "method": {"name": "r²SCAN", "program": "dft", "known_error": "On compounds other than oxides and halides in our tests, it missed measured formation enthalpies by 0.06 eV per atom and volumes by 1.6% on average. Its competing phases and elements may have used any of our builds. Put on one zero, their energies agreed within 0.13 meV per atom in nine of ten, but about one magnetic run in fifty ended in another state."}, "notes": ["A learned potential took the relaxation's first steps, and DFT finished it. No distortion of lower symmetry was looked for, except any that an order of spins or orbitals brings, so the crystal may be unstable against one.", "The hull is built from a list of measured and predicted phases of these elements, in the same method. Most of those were relaxed by a learned potential and then loosely by DFT, which in a few left the potential's cell as it was.", "In our tests the cohesive energies of 22 transition metals missed by 0.4 eV per atom on average, and a compound carries its elements' errors in proportion.", "The formation energy is relative to bcc K, bcc Li, fcc Cu and trigonal Se.", "Our list of phases has no other structure of this formula, so none was compared.", "r²SCAN puts Cu's and Ag's filled d levels too high, so such a compound's gap is typically 0.6 to 1.1 eV too narrow, and can close."], "values": {"formation_energy_eV_per_atom": -0.77, "energy_above_hull_meV_per_atom": 73, "cohesive_energy_eV_per_atom": 3.31, "band_gap_eV": 0.8, "gap_is_direct": true, "least_direct_gap_eV": 0.8, "density_g_per_cm3": 4.63, "volume_Å3_per_atom": 19.81, "magnetic_order": "none", "dimensions_of_bonding": 3, "is_polar": false, "nearest_neighbours_Å": {"Cu–Se": 2.4, "Li–Cu": 2.76, "K–Se": 3.34}, "neighbours": {"K": "6 Se at 3.34 Å [KSe₆ octahedron, angles 76 to 104°]", "Li": "6 Cu at 2.76 Å and 6 Se at 2.92 Å [LiSe₆ octahedron]", "Cu": "4 Se (3 at 2.40 and 1 at 3.08 Å) and 3 Li at 2.76 Å [CuSe₄, with angles of 97 and 119°]", "Se": "4 Cu (3 at 2.40 and 1 at 3.08 Å), 3 Li at 2.92 Å and 3 K at 3.34 Å"}, "shortest_distances_of_other_pairs_Å": {"K–Cu": 3.55, "Cu–Cu": 3.67}, "lowest_mixture_of_other_formulas": [{"formula": "K3Cu4Se4", "space_group": "Pbam", "share_of_atoms": 0.458, "formation_energy_eV_per_atom": -0.764, "structure_is_by_analogy": true}, {"formula": "Li2Se", "space_group": "Fm-3m", "share_of_atoms": 0.25, "formation_energy_eV_per_atom": -1.429, "structure_is_from": "the Materials Project"}, {"formula": "KCu2Se2", "space_group": "I4/mmm", "share_of_atoms": 0.208, "formation_energy_eV_per_atom": -0.648, "structure_is_from": "the Materials Project"}, {"formula": "Cu", "share_of_atoms": 0.083}], "energy_above_that_mixture_meV_per_atom": 73}, "structure": {"cell": {"a": 4.124, "c": 8.067}, "sites": [["K", "1a", 0, 0, 0], ["Li", "1b", 0, 0, 0.5], ["Cu", "2d", "1/3", "2/3", 0.327], ["Se", "2d", "1/3", "2/3", 0.7093]], "relaxed_in": "r²SCAN", "before_relaxation": {"source": "a calculated one from the Alexandria database", "space_group": "P-3m1", "cell": {"a": 4.166, "c": 8.089}, "sites": [["K", "1a", 0, 0, 0], ["Li", "1b", 0, 0, 0.5], ["Cu", "2d", "1/3", "2/3", 0.338], ["Se", "2d", "1/3", "2/3", 0.7085]]}}, "notes_on_the_results": {"notes": ["Through its 6 Se, Li shares faces with 6 Cu, edges with 6 Li, and corners with 6 Cu. Through its 4 Se, Cu shares faces with 3 Li, edges with 3 Cu, and corners with 3 Li and 6 Cu (Cu–Se–Cu 119°). That count leaves out K.", "No moments survive from a start with parallel spins.", "The band gap is direct, at Γ."]}, "run_times": {"relaxation_and_ground_state": ["The learned potential PET-MAD, first guess at the structure, which DFT may not use (6 atoms): 9 s on 4 vCPUs (Intel Xeon).", "r²SCAN single point, 3 runs (6 atoms): from 9 s (108 k-points, spin-polarised) to 19 s (576 k-points) on 4 vCPUs (Intel Xeon), summing to 39 s.", "r²SCAN relaxation (6 atoms, 196 k-points, 6 steps): 15 s on 4 vCPUs (Intel Xeon).", "r²SCAN single point with band energies, 2 runs (6 atoms, 243 k-points): 8 s (bands at 3 k-points) and 12 s (bands at 139 k-points) on 4 vCPUs (Intel Xeon).", "Together these used 5.5 vCPU-minutes."]}}